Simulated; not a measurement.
{"formula": "TmIr2", "space_group": "Fd-3m", "property": "surface energy and work function", "of": {"face": "(3 1 1)", "termination": "half a plane of Ir, with Tm at 0.85 Å beneath it as cut"}, "method": {"name": "r²SCAN on a slab", "program": "our DFT code", "known_error": "In our r²SCAN tests, work functions were 0.2 eV too low on average and up to 0.7 (37 faces of 16 crystals), and five elements' mean surface energies within 21% of measurement; compounds' are untested."}, "notes": ["The surface stress is rough: in our test on one face of a metal, it went from 0.8 to 1.9 N/m with the mesh and the thickness.", "The cut leaves half of one plane on each side, and a face that ends in a whole plane can have very different values.", "The cut breaks 32.4 Tm–Ir (3.10 Å), 15.1 Ir–Ir (2.64 Å) and 6.5 Tm–Tm (3.24 Å) bonds per nm², for the two new faces together.", "The slab is bare and stoichiometric. A learned potential (PET-OMat) chose its cut and starting positions, from which r²SCAN relaxed it. A reconstruction may have been missed, and no other thickness was tried.", "The values leave out spin–orbit coupling.", "The remaining notes are on the crystal's structure and ground state.", "A real form can lie above another if it is made at high pressure or temperature. DFT can also misrank two forms, as r²SCAN puts rutile above anatase, and hcp Co above bcc.", "Tm is calculated as trivalent, with its 4f electrons held in the core, so their moment and levels are left out. Its PAW file is pslibrary's, regenerated with an added f projector that was set by agreement with VASP.", "The ground state's values with spin–orbit coupling are our DFT code's without it, plus the changes that VASP finds in r²SCAN, since our DFT code can't add it with our PAW files that hold 4f electrons in the core."], "caution": "The crystal's structure or ground state is in some doubt; see the notes after the results.", "values": {"surface_energy_J_per_m2": 2.18, "work_function_eV": 4.13, "tensile_surface_stress_averaged_over_directions_N_per_m": 2.9, "outer_atoms_move_out_from_slab_middle_A": {"Ir": -0.32}}, "structure": {"origin_choice": 2, "cell": {"a": 7.478}, "sites": [["Tm", "8a", 0.125, 0.125, 0.125], ["Ir", "16d", 0.5, 0.5, 0.5]], "relaxed_in": "r²SCAN", "starting_structure": "a measured one from the Crystallography Open Database", "slab": {"atoms": 60, "thickness_A": 11.3, "surface_cell": {"a": 5.29, "b": 17.54, "gamma": 90.0}}}, "ground_state": {"method": "r²SCAN", "program": "our DFT code", "energy_above_hull_meV_per_atom": 14, "magnetic_order_without_4f_moments": "none"}, "notes_on_the_results": {"notes": ["Another cut of this face gives 2.21 J/m², as the mean of its two sides.", "The remaining notes are on the crystal's structure and ground state.", "The crystal lies 14 meV per atom above another structure of this formula, one from OQMD in space group P6_3/mmc.", "Spin–orbit coupling takes the ground state's density of states at the Fermi level from 0.54 to 0.65 per eV per atom."]}, "run_times": {"this_property": ["The learned potential PET-OMat, first guess at the structure, which DFT may not use (6 atoms): 8 s on 4 vCPUs (Intel Xeon).", "The learned potential PET-OMat, screening and relaxations of candidate slabs, 3 runs (at most 112 atoms): from 40 s (1 face) to 2.0 min (7 faces) on 16 vCPUs, summing to 3.4 min.", "Our DFT code, r²SCAN relaxation in a fixed cell, 6 runs (cell with vacuum): from 31 s (24 atoms, 49 k-points, 5 steps) to 1.7 min (30 atoms, 28 k-points, 6 steps) on 16 vCPUs (AMD EPYC), summing to 7.2 min.", "Our DFT code, r²SCAN single point, 7 runs: from 33 s (24 atoms, 121 k-points, cell with vacuum) to 1.8 min (30 atoms, 66 k-points, cell with vacuum) on 16 vCPUs (AMD EPYC), summing to 8.5 min.", "Our DFT code, r²SCAN single point, 2 runs (6 atoms): 55 s (1,936 k-points) and 91 s (1,914 k-points) on 4 vCPUs (AMD EPYC).", "Our DFT code, r²SCAN relaxation in a fixed cell, 2 runs (cell with vacuum, 6 steps): 2.0 min (60 atoms, 21 k-points) and 2.1 min (48 atoms, 28 k-points) on 16 vCPUs.", "Our DFT code, r²SCAN single point (60 atoms, 44 k-points, cell with vacuum): 7 s on one H100 GPU.", "Our DFT code, r²SCAN single point, 2 runs: 3.5 min (12 atoms, 1,276 k-points) and 5.8 min (48 atoms, 66 k-points, cell with vacuum) on 16 vCPUs (Intel Xeon).", "Our DFT code, r²SCAN single point, 3 runs: from 32 s (6 atoms, 2,178 k-points) to 5.2 min (12 atoms, 1,056 k-points) on 4 vCPUs, summing to 7.5 min.", "Together these used 9.4 vCPU-hours and 7 s of an H100.", "These runs were for 8 cuts of its faces together."]}}